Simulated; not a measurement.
{"material": "amorphous As₃₃Sb₃₂Te₃₅", "nominal_atomic_percent": {"As": 33.0, "Sb": 32.0, "Te": 35.0}, "how_its_cells_were_made": "A learned potential (a NEP) cooled 6 melts of about 100 atoms (starting temperature 1200 K) at 0.7 to 2.1 K/ps, under 0.3 GPa, and another, PET-MAD, annealed them. VASP, in r²SCAN+rVV10 without spin, then relaxed each glass's atoms and volume at 0 K. The melts were cooled under a load, which was chosen to bring six trial glasses near their measured densities. So fast a quench leaves more disorder than a real glass has, and the composition may really crystallise or unmix.", "cell": "Number 5 of 6. One cell's values scatter about the glass's.", "atoms_in_the_cell": {"As": 32, "Sb": 32, "Te": 35}, "structure": {"method": "A learned potential's quench, last relaxed in r²SCAN+rVV10 by our DFT code.", "cubic_cell_side_angstrom": 14.644, "positions_angstrom": {"As": [[9.29, 2.53, 10.19], [8.11, 0.7, 12.52], [14.11, 11.08, 13.6], [2.74, 8.0, 8.92], [4.15, 0.26, 14.44], [1.33, 12.07, 0.31], [7.0, 13.27, 13.34], [2.24, 3.49, 14.33], [8.18, 4.91, 5.13], [1.97, 1.11, 13.81], [7.44, 4.97, 8.66], [7.95, 7.05, 7.45], [3.91, 9.75, 10.25], [2.06, 7.35, 12.75], [12.0, 1.4, 12.34], [5.57, 7.58, 7.31], [14.16, 6.73, 7.4], [7.05, 1.16, 5.14], [4.83, 5.67, 5.89], [11.77, 6.39, 7.03], [2.57, 9.69, 12.33], [10.36, 14.21, 12.5], [9.61, 3.94, 8.23], [11.58, 1.59, 9.94], [2.36, 6.19, 2.55], [13.69, 8.9, 10.38], [2.94, 3.96, 11.97], [4.44, 3.38, 0.77], [0.51, 10.66, 11.38], [13.72, 6.43, 3.58], [6.48, 3.92, 6.65], [6.17, 5.53, 3.77]], "Sb": [[14.36, 4.72, 1.57], [1.55, 10.21, 2.51], [3.65, 12.47, 13.57], [3.78, 14.03, 2.4], [10.51, 14.32, 0.53], [4.09, 7.8, 1.32], [4.34, 0.48, 10.86], [11.8, 0.24, 4.27], [12.45, 7.68, 12.52], [0.66, 1.29, 6.45], [4.6, 2.0, 8.4], [3.54, 3.86, 3.27], [13.85, 8.83, 5.69], [11.13, 5.85, 3.77], [4.74, 6.26, 9.55], [7.52, 8.7, 0.67], [11.06, 5.78, 9.52], [1.71, 1.75, 11.03], [13.14, 3.79, 9.61], [6.24, 8.18, 3.23], [6.49, 7.78, 11.43], [8.59, 13.44, 5.61], [0.34, 5.06, 5.52], [5.14, 12.73, 7.81], [8.08, 5.9, 0.44], [9.54, 12.99, 9.71], [11.15, 9.0, 6.89], [0.01, 14.44, 0.5], [10.33, 9.41, 1.2], [13.09, 12.38, 7.37], [4.68, 10.64, 5.8], [11.12, 3.67, 13.48]], "Te": [[8.98, 2.65, 4.06], [12.13, 2.91, 1.38], [8.42, 8.63, 9.52], [13.78, 4.3, 12.39], [13.42, 10.46, 2.71], [6.81, 11.48, 4.2], [13.0, 3.08, 6.2], [1.02, 2.53, 2.92], [10.6, 12.3, 3.93], [10.84, 0.24, 6.92], [7.51, 11.72, 11.3], [0.88, 6.81, 10.39], [12.01, 11.37, 9.94], [2.33, 7.81, 4.6], [8.35, 11.4, 7.59], [10.78, 9.89, 13.04], [2.45, 11.95, 4.61], [5.14, 5.71, 14.34], [14.35, 13.78, 4.64], [14.53, 14.42, 8.73], [8.67, 1.89, 0.16], [11.07, 6.64, 0.96], [13.69, 13.55, 12.63], [4.86, 11.59, 1.36], [8.43, 5.82, 12.28], [0.08, 7.99, 14.35], [6.24, 0.75, 2.72], [2.12, 3.42, 8.46], [9.92, 8.38, 4.39], [3.79, 0.12, 6.35], [2.88, 12.11, 9.49], [7.75, 0.8, 8.89], [5.41, 3.03, 11.67], [0.58, 10.46, 7.53], [8.43, 12.47, 0.8]]}}, "density": {"method": "The volume that VASP's r²SCAN+rVV10 gave after the learned potential's quench.", "known_error": "It was about 4% under the measured density in 32 chalcogenide glasses and films.", "g_per_cm3": 5.69}, "thermal_conductivity": {"method": "Calculated by the harmonic theory of Allen and Feldman, in r²SCAN+rVV10 without spin, by our plane-wave PAW DFT code. That relaxed the cell's atoms again at its volume, to 0.003 eV/Å, and found its force constants by perturbation theory, at 300 eV and Γ. They were interpolated to 4×4×4 wavevectors. The long-ranged forces of the Born charges are left out in this cell, where the filled and empty levels at that k-point, which may be a defect's, lie within 0.5 eV, and the levels there are smeared by 0.05 eV. A mode's diffusivity sums its couplings to the others by the heat flux, and we gave that sum's delta function a Gaussian's standard deviation of 0.32 meV, which is four spacings of the lower half of the modes. The modes have Bose–Einstein statistics, and the structure is frozen at every temperature. Anharmonicity, the long free paths of sound waves, any electrons' heat and a film's interfaces are left out.", "known_error": "It usually reads low, and it failed its check on changes. For about 35 chalcogenide glasses and films at room temperature, it gave a median of about 0.75 of the measured value, and 0.6 to 1.15 for eight in ten. Most bulk selenides read about 0.7, as did Ge₂Sb₂Te₅, the best-measured film, while one laboratory's films and two Te-rich glasses mostly read high. It followed the changes among bulk Ge–Ga–Se glasses, but among like tellurides it did worse than assuming none. Other temperatures are unchecked, and many such glasses soften or crystallise below 600 K.", "at_300_k_w_per_m_k": 0.136, "along_x_y_and_z_at_300_k_w_per_m_k": [0.136, 0.135, 0.138], "by_temperature_w_per_m_k": {"100 K": 0.128, "150 K": 0.133, "200 K": 0.135, "250 K": 0.136, "300 K": 0.136, "400 K": 0.137, "500 K": 0.137, "600 K": 0.137}}, "notes_on_the_results": {"remarks": ["1 of the 6 melts showed Bragg peaks at first, and ended amorphous only when cooled again, faster."]}, "run_times": ["r²SCAN+rVV10 relaxation, perturbation theory and Allen–Feldman sums in our DFT code (99 atoms): 679 s on 16 vCPUs (AMD EPYC)."]}